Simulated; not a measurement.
{"formula": "WMoTe2Se2", "space_group": "P-6m2", "property": "point defect", "of": {"defect": "W on Mo's site"}, "method": {"name": "HSE06 supercell at one k-point, with the atoms held where r²SCAN+rVV10 left them after a search in PBEsol, and corrected for its size", "program": "VASP 6.6.1, with our DFT code for the band gap and the permittivities, and pydefect 0.10.1 for the correction"}, "notes": ["Charges from +2 to −2 were calculated, in a supercell of 54 atoms whose images lie 10.2 Å apart. There, at one mean-value k-point, away from Γ, VASP relaxed 15 defect structures with PBEsol, and then, with r²SCAN+rVV10, the best at each charge that the defect held. A relaxation stops, often at its first step in the second functional, once it is predicted to gain under 4 meV more in the first or 8 meV in the second, and that gain is counted. One that runs out of steps may have up to 50 meV left. The size correction (after Kumagai and Oba) uses a static permittivity of 7.5 to 18.2 by axis.", "Where W has a partly filled d or f shell, its levels are less sure, since its structures and spins come from semilocal functionals, and a hybrid too can misplace such a shell.", "Each charge's spin was chosen at a k-point that splits degenerate levels, and in PBEsol unless another came close there, so a higher one may be the true one. An electron that might trap itself beside it wasn't sought. Only the nearest neighbours are listed, so longer bonds may be left out.", "The remaining notes are on the crystal's structure and ground state.", "Without spin–orbit coupling, a narrow gap in r²SCAN+rVV10 of a compound of Sb, Te, Hg or Tl can be too wide as well as too narrow.", "With spin–orbit coupling a gap in r²SCAN+rVV10 is usually too narrow, so it needn't be nearer the real one than the gap without."], "structure": {"cell": {"a": 3.412, "c": 13.708}, "sites": [["W", "1a", 0, 0, 0], ["Mo", "1d", "1/3", "2/3", 0.5], ["Te", "2g", 0, 0, 0.3655], ["Se", "2h", "1/3", "2/3", 0.1187]], "relaxed_in": "r²SCAN+rVV10", "starting_structure": "a calculated one from the Alexandria database"}, "values": {"host_band_gap_eV": 1.06, "stable_charges": [0], "transition_levels": []}, "ground_state": {"method": "r²SCAN+rVV10", "program": "our DFT code", "energy_above_hull_meV_per_atom": 35, "magnetic_order": "none"}, "notes_on_the_results": {"notes": ["VASP then ran HSE06 on two of the defect's structures and on the perfect cell, with the atoms held. Those are the states that were stable in r²SCAN or might become so, with any other spin that lay lowest in PBEsol but that neither of the two could hold, and the hybrid hasn't tested any other charge. The valence-band top is the perfect cell's highest level, moved by r²SCAN's step from its k-point to the true top, and the gap of 1.1 eV is HSE06's by our DFT code. These values leave out spin–orbit coupling, which narrows the ground state's gap by 0.13 eV.", "The defect is neutral at every Fermi level, with no level found in the gap. No positive state was found to be stable in the gap (though the crossing (+1/0) lies only 0.12 eV inside the valence band). No negative state was found to be stable in the gap.", "Counting from the valence-band top, the study from r²SCAN+rVV10's energies, in the same gap, has no level in the gap.", "At a charge of 0, it has 6 Te at 2.70 Å, where Mo had 6 Te at 2.70 Å."], "on_the_method": {"known_error": "This sort of defect wasn't checked systematically, but donors' levels deeper than 0.1 eV were 0.3 eV from measured ones on average, and anion vacancies' 0.5 eV."}}, "run_times": {"this_property": ["Our DFT code, r²SCAN single point, 2 runs (6 atoms): 8 s (98 k-points) and 11 s (363 k-points) on 4 vCPUs (AMD EPYC).", "Our DFT code, r²SCAN single point with band energies, 2 runs (6 atoms, 243 k-points): 10 s (bands at 18 k-points) and 21 s (bands at 98 k-points) on 4 vCPUs (AMD EPYC).", "Our DFT code, HSE06 single point with band energies (6 atoms, 128 k-points, bands at 3 k-points): 1.7 min on 16 vCPUs (Intel Xeon).", "Our DFT code, HSE06 single point (6 atoms, 128 k-points): 29 s on 16 vCPUs (AMD EPYC).", "Our DFT code, r²SCAN single point with band energies (6 atoms, 243 k-points, bands at 4 k-points): 10 s on 4 vCPUs (Intel Xeon).", "Our DFT code, r²SCAN DFPT Γ-point phonons, permittivity and Born charges with their ground state (6 atoms, 363 k-points, further k-points of its own for the field's response): 38 s on 16 vCPUs (AMD EPYC).", "pydefect, finite-size charge corrections, 15 runs: 2 to 3 s each on 4 vCPUs (AMD EPYC), summing to 38 s.", "Its runs, timed or not, include those on the perfect crystal, and the semilocal search for the defect's structures."]}}